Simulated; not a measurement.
{"formula": "RbYCu2Sb2", "space_group": "P-3m1", "property": "Bader charges", "method": {"name": "r²SCAN+rVV10, with Bader's analysis of the density", "program": "our DFT code", "known_error": "In our tests on over 100 crystals, our DFT code's and VASP's mean charges of an element differed by 0.01 e in the median, and by about 0.3 e at most, in perchlorates, where our DFT code's match a calculation with all the electrons."}, "notes": ["A Bader charge is not an oxidation state: in a salt it's usually smaller, and in an alloy it also counts how the atoms share the space.", "Our own script averages the atoms' charges, and gives any maximum of the density on a bond between two like atoms of a non-metal or metalloid to those atoms.", "Electrons between the atoms, as in an electride, count as an atom's unless the density has a maximum there.", "The values leave out spin–orbit coupling."], "structure": {"cell": {"a": 4.409, "c": 9.337}, "sites": [["Rb", "1a", 0, 0, 0], ["Y", "1b", 0, 0, 0.5], ["Cu", "2d", "1/3", "2/3", 0.3174], ["Sb", "2d", "1/3", "2/3", 0.7097]], "relaxed_in": "r²SCAN+rVV10", "starting_structure": "a calculated one from the Alexandria database"}, "values": {"mean_charges_e": {"Rb": 0.75, "Y": 1.74, "Cu": -0.29, "Sb": -0.95}, "mean_basin_volumes_Å3": {"Rb": 29.6, "Y": 15.8, "Cu": 19.2, "Sb": 36.6}}, "ground_state": {"method": "r²SCAN+rVV10", "program": "our DFT code", "energy_above_hull_meV_per_atom": 8, "magnetic_order": "none"}, "run_times": {"this_property": ["Our DFT code, r²SCAN+rVV10 single point with Bader charges (6 atoms, 576 k-points): 33 s on 4 vCPUs (Intel Xeon)."]}}